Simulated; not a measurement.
{"formula": "LaYZr2O7", "space_group": "Imma", "property": "spin–orbit splittings at the band edges", "method": {"name": "r²SCAN with spin–orbit coupling", "program": "dft", "known_error": "In our tests on 11 semiconductors with no atom heavier than tellurium, r²SCAN's split-off energies were typically 5% under the measured ones (in Carrier and Wei, arXiv:cond-mat/0403409), while its gaps are usually too narrow, and its spin splittings have had only one test against measurement (Sakano et al., arXiv:1205.3005)."}, "notes": ["The bands, and so the gap, were made self-consistent with spin–orbit coupling, with no atom moved.", "The crystal has an inversion, which with time reversal keeps every level twofold, so no band's spins are split.", "The remaining notes are on the crystal's structure and ground state.", "The gap in r²SCAN is typically 20 to 30% too narrow, by our tests."], "structure": {"cell": {"a": 7.535, "b": 7.528, "c": 10.673}, "sites": [["La", "4a", 0, 0, 0], ["Y", "4c", 0.25, 0.25, 0.25], ["Zr", "4b", 0, 0, 0.5], ["Zr", "4d", 0.25, 0.25, 0.75], ["O", "4e", 0, 0.25, 0.1372], ["O", "4e", 0, 0.25, 0.4155], ["O", "4e", 0, 0.25, 0.8347], ["O", "16j", 0.2088, 0.037, 0.627]], "relaxed_in": "r²SCAN", "starting_structure": "a guess, made by putting other elements into another crystal's structure, and relaxing or resizing it with learned potentials"}, "values": {"r²SCAN_gap_without_the_coupling_eV": 3.96, "r²SCAN_gap_with_the_coupling_eV": 3.94, "valence_top_at": "Γ", "conduction_bottom_at": "Γ", "valence_split_off_energy_eV": 0.076, "valence_spin_splitting_meV": 0, "valence_spin_splitting_coefficient_α_eV_Å": 0, "conduction_spin_splitting_meV": 0, "conduction_spin_splitting_coefficient_α_eV_Å": 0}, "ground_state": {"method": "r²SCAN", "program": "dft", "energy_above_hull_meV_per_atom": 32, "magnetic_order": "none"}, "notes_on_the_results": {"notes": ["Without the coupling, the valence edge at Γ has three levels within 75 meV. With it, the second pair of levels there lies 52 meV lower than the first, and the third 118 meV lower. That fits one threefold level which the crystal field has split, with a split-off energy of 76 meV, though the levels' orbitals weren't examined.", "Without the coupling, the conduction edge isn't a threefold level that lies clear of the other bands, so it gets no split-off energy."]}, "run_times": {"this_property": ["r²SCAN+SOC single point with band energies (22 atoms, 3×3×3 k-mesh, with a search for the band edges over many further k-points): 11 s on 16 vCPUs (AMD EPYC)."]}}